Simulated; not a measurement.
{"formula": "Ni2CoSi", "space_group": "P4/mmm", "property": "magnetocrystalline anisotropy and orbital moments", "method": {"name": "r²SCAN with spin–orbit coupling, in the projected form, by second variation, summed by tetrahedra, without the spins' canting", "program": "dft", "known_error": "On 20 ferromagnetic metals in our tests, given their measured structures and orders, it had the measured easy direction for 16 and the anisotropy constant within a factor of two for 10, but another order can reverse its sign. r²SCAN has no unique form for spins that can tilt. On 60 random magnets with small cells, in the DFT code but with smearing, older PAW data and coarser k-meshes, the spin–orbit part in its multicollinear form, which we trust less, differed from the projected form's by a median of 21%, and had the other sign for 6."}, "notes": ["The anisotropy is for 0 K, and includes the dipolar energy. We haven't tested the orbital moments against measurements.", "The remaining notes are on the crystal's structure and ground state.", "r²SCAN puts the magnetic metals Cr, Fe and Co too low in energy beside many of their compounds, so one that has been made can seem unstable, most of all where that element is among its competing phases.", "r²SCAN can give a metal moments that are too large, or that the real one lacks, and can choose the wrong order."], "values": {"anisotropy_constant_MJ_per_m3": 0.48, "anisotropy_energy_meV_per_magnetic_atom": 0.13, "easy_axis": "c", "direction_is_clear_of_the_k_point_error": true, "orbital_moments_μB": {"spins along c": {"Ni": 0.016, "Co": 0.054}, "spins along a": {"Ni": 0.011, "Co": 0.047}}}, "structure": {"cell": {"a": 3.437, "c": 3.534}, "sites": [["Ni", "2e", 0, 0.5, 0.5], ["Co", "1a", 0, 0, 0], ["Si", "1c", 0.5, 0.5, 0]], "relaxed_in": "r²SCAN", "starting_structure": "a calculated one from the Alexandria database"}, "ground_state": {"method": "r²SCAN", "program": "dft", "energy_above_hull_meV_per_atom": 69, "magnetic_order": "antiferromagnetic"}, "notes_on_the_results": {"notes": ["In the calculated order, spins are parallel out to 3.44 Å, and opposed in half of the Co–Co pairs at 3.53 Å and in none at 4.86 Å. The real crystal's pattern can be another.", "Spin–orbit coupling is added to the collinear state by second variation. In r²SCAN the spin moments within atomic spheres are Ni ±0.36 and 0.00; Co ±1.15; Si ±0.04 μB. The magnetic atoms are taken to be those of Co.", "The easy axis is c. Spins at right angles to it, along a, cost 0.126 meV per magnetic atom more, so K = 0.48 MJ/m³, to within about 0.13 from the k-points and how they are summed.", "In meV per magnetic atom, the energy along a less that along c is made of +0.206 from spin–orbit coupling in second variation with smearing, −0.067 from removing the smearing and −0.012 from the dipolar fields between the atoms (without a sample's shape). Half the change in each element's spin–orbit energy is Ni +0.011, Co +0.189, Si +0.002. That splits what two elements cause together equally between them, and would add up to the first part if second order were exact.", "Orbital moments are means over a site's atoms, projected on orthogonalised (Löwdin) atomic orbitals, in second variation, and positive where parallel to the atom's spin.", "The dipolar part is summed over the spin density of the run without spin–orbit coupling. It leaves out each atom's field on itself, taking an atom to be all the points that lie nearest to it.", "In its projected form, r²SCAN sees the spin density only along the direction that is being tested, so a tilt of the spins away from that direction has no exchange field. Symmetry lets the spins cant when they lie along some of these directions. The projected form leaves out the energy of that canting, which can exceed the whole anisotropy, and reverse its sign.", "The finest k-mesh has 9,801 points. The directions' energies are summed on it by tetrahedra, which have no smearing but converge more slowly with the k-mesh. The density, the spin and orbital moments and the elements' shares have a Gaussian smearing of 0.1 eV. The PAW data and the cutoff, of 561 eV, are the defaults of the DFT code."]}, "run_times": {"this_property": ["r²SCAN single point (16 atoms, 363 k-points, spin-polarised): 50 s on 8 vCPUs (Intel Xeon).", "NumPy and SciPy, dipolar sum over the spin density: 9 s on 8 vCPUs (Intel Xeon).", "r²SCAN single point with force-theorem magnetic anisotropy, continued from the converged state, 2 runs (16 atoms, 363 k-points, spin-polarised): 7.7 min (2,904-point k-mesh for the non-self-consistent bands) and 13 min (9,801-point k-mesh for the non-self-consistent bands) on 8 vCPUs (Intel Xeon).", "Together these used 2.8 vCPU-hours."]}}